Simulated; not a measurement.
{"material": "amorphous SiO₂/largely crystalline HfO₂ with an oxide layer of Ag", "family": "dipole layers between amorphous silica and largely crystalline hafnia", "design": {"dopant": "Ag", "codopant": null, "share": 50}, "added_cations_1e14_per_cm2": {"Ag": 7.26}, "method": "Learned potentials made this structure. NEP89 quenched the two films, and PET-MAD relaxed them, and then, with every mass set to 25 u, melted the middle of the stack at 5000 K, held it at 3200 K for 4.5 ps, cooled it to 1400 K in 9 ps and then to 100 K, and relaxed it. r²SCAN at 500 eV (PAW, Γ point, dipole correction) then relaxed it for up to 12 steps, towards 0.12 eV/Å. Atoms tagged 0 stayed where the potentials put them, and those tagged 2 moved as one body. The undoped stacks' and crystalline oxides' values were calculated beforehand in the DFT code, with the same PAW files. A threshold shift is the vacuum step of a blank, which is the same stack with a layer of HfO₂, less this stack's.", "check_against_measurements": "This method missed its check: for six elements, differences between mean shifts were 0.32 V off, where 0.25 was allowed and predicting no change gives 0.44. That supports a large change's direction, and not its size. The other quantities are unchecked. No measured shift was compared for Ag.", "limits": "There is no silicon channel, gate metal or fixed charge, and the layer was put at the interface by hand. The potentials have no explicit long-range electrostatics. PET-MAD's energies favour large dipoles more than r²SCAN's do, so it probably exaggerates differences between layers. The slab's free faces can set its gap. The melt's height is fixed by an assumed volume for each oxide, which the added thickness mostly repeats.", "note": "This is one small glass. Its step scatters from glass to glass by 0.6 to 1.2 V, depending on the layer, so only the mean of many is a prediction. A state's shares are as the DFT code divides it among the atoms, and another division would give other shares.", "zero_of_the_shifts": "The blank only adds HfO₂ to HfO₂, which should shift nothing, yet its vacuum step lies 0.26 ± 0.05 V from that of the stack with no layer, for an unknown cause. So the zero of these shifts is unsure by about that much, and those from the blank were mostly more negative than the measured ones.", "threshold_shift_of_all_cells_V": {"mean": -0.943, "standard_error": 0.082, "cells": 121, "mean_from_the_stack_with_no_layer": -0.669}, "r2SCAN": {"vacuum_step_hafnia_less_silica_eV": 0.949, "slab_gap_eV": 2.264, "highest_filled_state_shares": {"O": 0.95, "Si": 0.0, "Hf": 0.05, "Ag": 0.0}, "lowest_empty_state_shares": {"O": 0.43, "Si": 0.06, "Hf": 0.02, "Ag": 0.49}, "threshold_shift_V": -1.965, "largest_force_left_eV_per_angstrom": 0.105, "dopants": {"Ag": {"effective_coordination_number": 2.56, "oxygen_bond_angstrom": 2.249, "share_of_its_oxygens_on_Si": 0.69, "share_of_its_oxygens_on_Hf": 0.75}}, "Si_O_Si_bridges": 41, "oxygens_on_one_Si": 14, "O_O_bonds": 0}, "structure_from_the_learned_potentials": {"cell_angstrom": [10.5, 10.5, 29.0], "elements": "O Si O O O Si Si Si Si O O Si O O O O Si O O O O O O Si O Si O O O O O Si O O O O Si O O Si O O Si O Si Si O O O Si Si Si Si O Si Si O Si O O O Si Si O O O O O O O O O O Hf O O O Hf Hf Hf O O O Hf O O O O Hf Hf Hf Hf O Hf Hf O O O O O Hf Hf O O O Hf Hf Hf O O O O O O O Hf O O O O O O O Hf O O Hf Hf Hf O O Hf O O O O Hf O O O O O O Hf Ag Ag Ag O O O O Ag Ag Ag Ag Ag", "tags": "100111011111110000011000110101110111101010111000010100011101000001110001222211122121211111112122112221212221222211121112211212122111221122112212111111111111", "positions_angstrom": [[2.745, 9.958, 12.962], [4.524, 10.298, 6.056], [1.972, 4.996, 6.602], [1.775, 1.446, 11.448], [4.896, 5.766, 10.327], [5.384, 2.352, 11.485], [3.104, 3.962, 7.172], [1.026, 6.47, 10.25], [6.207, 8.928, 11.181], [2.512, 6.752, 10.808], [0.359, 4.963, 10.534], [6.875, 2.267, 15.55], [6.31, 3.774, 15.424], [8.994, 3.152, 10.978], [4.598, 0.019, 7.694], [3.506, 0.895, 5.393], [0.924, 6.164, 7.067], [7.426, 4.479, 6.449], [9.435, 8.549, 8.766], [2.379, 6.313, 15.494], [6.747, 1.723, 10.838], [1.912, 10.171, 6.997], [0.801, 6.593, 8.636], [9.848, 1.529, 6.4], [4.029, 5.988, 12.831], [2.163, 4.775, 14.849], [3.828, 8.836, 5.832], [8.684, 0.889, 12.494], [4.62, 3.964, 6.505], [5.802, 3.487, 12.512], [4.973, 7.969, 11.616], [9.017, 7.663, 10.21], [3.237, 8.404, 8.35], [6.808, 1.372, 14.175], [0.433, 7.267, 18.627], [7.217, 9.494, 17.295], [3.012, 0.427, 11.688], [7.57, 10.186, 7.649], [1.105, 4.963, 13.583], [2.565, 8.672, 6.876], [7.714, 8.422, 10.778], [9.697, 3.078, 6.807], [7.6, 0.129, 13.506], [3.175, 10.262, 10.145], [8.423, 9.05, 16.28], [2.15, 1.126, 6.276], [9.974, 0.565, 7.713], [9.91, 5.659, 6.683], [6.497, 2.114, 7.036], [4.706, 4.415, 9.502], [7.138, 0.727, 6.466], [8.342, 1.61, 11.048], [8.919, 4.444, 7.155], [8.658, 4.427, 8.773], [4.135, 9.626, 8.979], [9.263, 4.624, 10.248], [5.583, 9.457, 9.754], [4.053, 6.642, 11.396], [6.092, 4.233, 8.651], [4.431, 1.176, 12.033], [2.488, 2.455, 7.172], [8.942, 10.105, 8.531], [6.124, 3.7, 7.108], [1.508, 7.546, 6.393], [8.492, 1.073, 5.621], [8.55, 6.096, 10.48], [8.86, 0.533, 9.908], [0.017, 7.608, 10.88], [3.309, 4.565, 8.637], [6.03, 0.002, 5.52], [0.724, 1.404, 5.543], [4.487, 3.057, 10.323], [3.54, 2.72, 21.789], [5.29, 3.837, 22.071], [0.043, 5.247, 21.589], [5.283, 5.208, 23.54], [8.528, 6.574, 19.564], [8.832, 2.75, 18.175], [7.062, 5.321, 19.367], [7.043, 1.254, 23.18], [7.04, 10.497, 21.598], [3.272, 4.733, 17.484], [1.789, 10.458, 23.552], [6.954, 10.13, 19.251], [7.037, 7.971, 21.781], [5.378, 4.171, 19.925], [4.771, 0.117, 18.685], [3.598, 4.098, 14.548], [4.301, 1.721, 17.755], [7.143, 5.786, 16.139], [10.497, 9.141, 18.864], [5.362, 4.845, 13.867], [3.528, 5.248, 21.589], [10.257, 5.572, 19.503], [8.794, 3.836, 22.074], [8.787, 5.21, 23.541], [0.103, 1.822, 18.23], [5.516, 8.784, 20.017], [8.795, 10.458, 23.55], [5.29, 10.458, 23.554], [5.288, 9.088, 22.081], [3.529, 4.817, 19.499], [3.537, 10.496, 21.597], [5.809, 1.518, 16.488], [0.042, 2.721, 21.791], [3.534, 6.499, 23.174], [1.79, 3.838, 22.077], [1.528, 3.133, 17.792], [0.042, 10.498, 21.593], [0.036, 7.972, 21.784], [5.294, 2.401, 23.6], [1.782, 7.651, 23.604], [7.718, 4.467, 17.615], [3.213, 2.746, 19.007], [7.505, 1.479, 18.924], [3.541, 1.251, 23.18], [8.391, 7.41, 16.145], [8.77, 9.349, 19.823], [1.35, 3.753, 15.839], [1.793, 2.4, 23.607], [5.288, 7.648, 23.602], [3.71, 8.537, 17.16], [8.741, 3.973, 19.921], [7.035, 6.501, 23.17], [1.575, 4.378, 19.841], [7.033, 5.247, 21.585], [3.702, 8.85, 19.163], [8.788, 9.089, 22.077], [0.042, 1.25, 23.181], [1.83, 9.331, 19.761], [10.367, 4.428, 17.864], [4.0, 6.54, 16.942], [7.044, 2.722, 21.786], [8.784, 7.651, 23.601], [8.386, 2.236, 16.16], [3.577, 6.805, 19.056], [1.786, 9.089, 22.077], [3.536, 7.972, 21.79], [8.212, 9.723, 14.735], [7.402, 5.612, 14.098], [1.787, 5.209, 23.551], [8.791, 2.401, 23.607], [9.843, 9.45, 16.987], [0.036, 6.503, 23.174], [5.111, 9.789, 15.951], [1.35, 3.163, 12.525], [10.192, 2.585, 14.824], [5.302, 6.345, 15.406], [2.667, 1.518, 16.745], [5.932, 6.245, 17.855], [6.572, 9.794, 12.529], [2.803, 8.042, 14.038], [1.024, 1.255, 9.423], [0.098, 6.469, 16.323], [9.476, 5.268, 13.856], [2.705, 0.596, 14.816]]}, "structure_after_r2SCAN": {"cell_angstrom": [10.5, 10.5, 29.0], "elements": "O Si O O O Si Si Si Si O O Si O O O O Si O O O O O O Si O Si O O O O O Si O O O O Si O O Si O O Si O Si Si O O O Si Si Si Si O Si Si O Si O O O Si Si O O O O O O O O O O Hf O O O Hf Hf Hf O O O Hf O O O O Hf Hf Hf Hf O Hf Hf O O O O O Hf Hf O O O Hf Hf Hf O O O O O O O Hf O O O O O O O Hf O O Hf Hf Hf O O Hf O O O O Hf O O O O O O Hf Ag Ag Ag O O O O Ag Ag Ag Ag Ag", "tags": "100111011111110000011000110101110111101010111000010100011101000001110001222211122121211111112122112221212221222211121112211212122111221122112212111111111111", "positions_angstrom": [[2.57, 9.867, 12.838], [4.524, 10.298, 6.056], [1.972, 4.996, 6.602], [1.72, 1.436, 11.378], [4.85, 5.594, 10.442], [5.271, 2.278, 11.442], [3.104, 3.962, 7.172], [0.994, 6.448, 10.243], [6.178, 8.878, 11.131], [2.493, 6.747, 10.704], [0.33, 4.938, 10.495], [6.466, 2.179, 15.412], [5.852, 3.673, 15.368], [8.93, 3.134, 10.971], [4.598, 0.019, 7.694], [3.506, 0.895, 5.393], [0.924, 6.164, 7.067], [7.426, 4.479, 6.449], [9.435, 8.549, 8.766], [1.968, 6.273, 15.357], [6.687, 1.698, 10.86], [1.912, 10.171, 6.997], [0.801, 6.593, 8.636], [9.848, 1.529, 6.4], [3.787, 6.089, 12.836], [1.732, 4.744, 14.721], [3.828, 8.836, 5.832], [8.602, 0.849, 12.49], [4.62, 3.964, 6.505], [5.522, 3.502, 12.411], [4.958, 7.89, 11.495], [9.004, 7.646, 10.204], [3.237, 8.404, 8.35], [6.598, 1.404, 13.968], [0.027, 7.159, 18.546], [6.816, 9.462, 17.18], [2.919, 0.383, 11.642], [7.57, 10.186, 7.649], [0.695, 4.938, 13.441], [2.565, 8.672, 6.876], [7.698, 8.405, 10.742], [9.697, 3.078, 6.807], [7.437, 0.126, 13.456], [3.14, 10.246, 10.103], [8.06, 9.01, 16.231], [2.15, 1.126, 6.276], [9.974, 0.565, 7.713], [9.91, 5.659, 6.683], [6.497, 2.114, 7.036], [4.689, 4.32, 9.505], [7.138, 0.727, 6.466], [8.277, 1.589, 11.056], [8.919, 4.444, 7.155], [8.658, 4.427, 8.773], [4.135, 9.626, 8.979], [9.233, 4.606, 10.259], [5.584, 9.455, 9.719], [3.985, 6.601, 11.366], [6.092, 4.233, 8.651], [4.343, 1.096, 12.011], [2.488, 2.455, 7.172], [8.942, 10.105, 8.531], [6.124, 3.7, 7.108], [1.508, 7.546, 6.393], [8.492, 1.073, 5.621], [8.527, 6.084, 10.484], [8.818, 0.539, 9.896], [-0.005, 7.589, 10.879], [3.309, 4.565, 8.637], [6.03, 0.002, 5.52], [0.724, 1.404, 5.543], [4.456, 2.87, 10.15], [3.066, 2.638, 21.646], [4.816, 3.755, 21.927], [-0.431, 5.165, 21.445], [4.809, 5.126, 23.396], [8.099, 6.485, 19.424], [8.385, 2.679, 18.069], [6.609, 5.257, 19.265], [6.568, 1.172, 23.037], [6.566, 10.415, 21.455], [2.774, 4.713, 17.346], [1.314, 10.376, 23.409], [6.488, 10.082, 19.149], [6.563, 7.889, 21.638], [4.919, 4.111, 19.782], [4.282, 0.033, 18.478], [3.154, 4.048, 14.369], [3.883, 1.636, 17.533], [6.747, 5.752, 16.083], [10.042, 9.018, 18.844], [4.974, 4.771, 13.828], [3.054, 5.166, 21.446], [9.816, 5.475, 19.381], [8.319, 3.754, 21.93], [8.312, 5.128, 23.397], [-0.341, 1.764, 18.103], [5.052, 8.743, 19.868], [8.321, 10.376, 23.407], [4.816, 10.376, 23.41], [4.813, 9.006, 21.937], [3.073, 4.739, 19.366], [3.063, 10.414, 21.453], [5.347, 1.326, 16.191], [-0.432, 2.639, 21.648], [3.059, 6.417, 23.031], [1.316, 3.756, 21.934], [1.091, 3.058, 17.652], [-0.433, 10.416, 21.449], [-0.438, 7.89, 21.641], [4.82, 2.319, 23.456], [1.308, 7.569, 23.46], [7.271, 4.393, 17.505], [2.828, 2.685, 18.791], [6.994, 1.44, 18.768], [3.067, 1.169, 23.037], [7.981, 7.381, 16.042], [8.27, 9.267, 19.707], [0.913, 3.716, 15.697], [1.318, 2.318, 23.464], [4.814, 7.566, 23.459], [3.191, 8.458, 17.033], [8.282, 3.894, 19.79], [6.561, 6.419, 23.026], [1.124, 4.244, 19.69], [6.558, 5.165, 21.441], [3.232, 8.777, 19.039], [8.314, 9.007, 21.933], [-0.432, 1.168, 23.037], [1.377, 9.246, 19.663], [9.919, 4.352, 17.716], [3.572, 6.483, 16.842], [6.57, 2.64, 21.643], [8.309, 7.569, 23.458], [7.948, 2.16, 16.076], [3.163, 6.733, 18.941], [1.312, 9.007, 21.934], [3.061, 7.89, 21.647], [7.974, 9.736, 14.705], [7.034, 5.521, 14.055], [1.312, 5.127, 23.407], [8.317, 2.319, 23.464], [9.47, 9.368, 16.962], [-0.438, 6.421, 23.03], [4.733, 9.584, 15.853], [1.08, 3.063, 12.502], [9.747, 2.554, 14.755], [4.907, 6.254, 15.326], [2.219, 1.454, 16.565], [5.518, 6.218, 17.754], [6.479, 9.752, 12.46], [2.44, 8.002, 13.978], [0.958, 1.211, 9.407], [-0.344, 6.351, 16.248], [9.074, 5.183, 13.758], [2.331, 0.456, 14.701]]}, "run_times": ["melt and quench of 2 cells with the learned potential PET-MAD, 64 runs (156 atoms): 2,082 to 5,046 s each on 4 vCPUs (AMD EPYC, Intel Xeon).", "r²SCAN relaxation, 124 runs (156 atoms): 103 to 966 s each on 16 vCPUs (AMD EPYC, Intel Xeon).", "HSE06 single point, 4 runs (156 atoms): 426 to 676 s each on 16 vCPUs (AMD EPYC, Intel Xeon)."]}